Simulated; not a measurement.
{"formula": "Sc3Si2", "space_group": "P4/mbm", "property": "orbital make-up of the electronic states", "method": {"name": "r²SCAN, with Löwdin's projections of the states", "program": "our DFT code", "known_error": "In our tests on 61 crystals, our DFT code and VASP agreed within 0.05 eV on a centre and 1 point on a share nine times in ten, but another choice of orbitals often changes a share by 10 to 60% of itself, and typically moves a centre by 0.1 eV, or by 0.3 for an early metal's d and 0.7 for a metal's p."}, "notes": ["Our DFT code projects the states on free atoms' orbitals, made orthogonal by Löwdin's method, and our own script averages over energy, so counts and shares are approximate.", "A shell's centre is the mean energy of the middle 80% of its filled states, over all its element's atoms, and its marks are the means around their 10% and 90% points. Its count includes its share of the bonds, so a formally empty shell has one too.", "Energies are from the Fermi level, and states are counted down to −17 eV. A shell may have gaps between its marks, so its centre is a mean and needn't be a level. Weight in a distant band can pull a mark far out, and the centre too.", "Densities of states are of both spins, and are converged to about 5%, except beside narrow peaks and in dips. Those at the Fermi level are averaged over about 0.1 eV, so beside a steep edge they take in its tail.", "The rest of the states lies in shells that aren't named, such as most elements' outer s, or in no orbital, as between the atoms. Most metals' empty p shells aren't projected on, so their neighbours' counts and shares take in part of that weight.", "The d shell of Sc is wide enough to take in part of the neighbours' states, so its weight in the filled states and at the Fermi level can be too high."], "caution": "The crystal's structure or ground state is in some doubt; see the notes after the results.", "structure": {"cell": {"a": 7.011, "c": 3.944}, "sites": [["Sc", "2a", 0, 0, 0], ["Sc", "4h", 0.1745, 0.6745, 0.5], ["Si", "4g", 0.3781, 0.8781, 0]], "relaxed_in": "r²SCAN", "starting_structure": "a calculated one from the Open Quantum Materials Database"}, "values": {"filled_shells": {"Sc 3d": {"electrons_per_atom": 1.9, "centre_eV": -1.6, "lower_mark_eV": -5.2, "upper_mark_eV": -0.2}, "Si 3p": {"electrons_per_atom": 3.3, "centre_eV": -2.73, "lower_mark_eV": -5.4, "upper_mark_eV": -1.1}}, "states_at_the_fermi_level_per_eV_per_atom": 0.75, "mean_states_per_eV_per_atom_in_ranges_from_the_fermi_level": {"−1.5 to 0 eV": 0.63, "−0.3 to 0 eV": 0.63, "0 to 0.3 eV": 0.96, "0 to 1.5 eV": 0.68}, "shares_at_the_fermi_level_percent": {"Sc 3d": 77, "Si 3p": 11, "the rest": 12}, "states_at_the_fermi_level_per_eV_per_atom_of_its_element": {"Sc 3d": 0.97, "Si 3p": 0.21}}, "ground_state": {"method": "r²SCAN", "program": "our DFT code", "energy_above_hull_meV_per_atom": 54, "magnetic_order": "ferromagnetic", "kind_of_order_is_decided_in_this_method": false}, "notes_on_the_results": {"notes": ["Within 1.5 eV of the Fermi level the density of states, per eV and atom and averaged over about 0.1 eV, is highest (1.00) at +0.15 eV. It stays above half of that from −0.88 to +1.08 eV. Within 1.5 eV of the Fermi level it is lowest (0.34) at −0.95 eV.", "The remaining notes are on the crystal's structure and ground state.", "The magnetic order is undecided, since the lowest states are too close to rank with confidence. DFT often gives a metal weak moments that the real one lacks, so this one's may not be real."]}, "run_times": {"this_property": ["Our DFT code, r²SCAN single point with density of states, 2 runs (10 atoms, 1,700-point k-mesh for the density of states, spin-polarised): 32 s (225 k-points) and 49 s (896 k-points) on 16 vCPUs (AMD EPYC)."]}}